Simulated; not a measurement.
{"formula": "MgSiAsP", "space_group": "Cc", "property": "point defect", "of": {"defect": "As on P's site"}, "method": {"name": "r²SCAN supercell at one k-point, searched from several starting structures in PBEsol, corrected for its size, and set against HSE06's band edges", "program": "VASP 6.6.1, with our DFT code for the band edges and the permittivity, and pydefect 0.10.1 for the correction", "known_error": "This sort of defect wasn't checked systematically, but donors' levels deeper than 0.1 eV were 0.4 eV from measured ones on average, and anion vacancies' 0.6 eV; formation energies were 0.5 eV off for Schottky and Frenkel pairs, nearly all in halides, and a like calculation of neutral oxygen vacancies was 0.8 eV off."}, "notes": ["Charges from +2 to −2 were calculated, in a supercell of 48 atoms whose images lie 10.5 Å apart. There, at one mean-value k-point, away from Γ, VASP relaxed 14 defect structures with PBEsol, and then, with r²SCAN, the best at each charge that the defect held. A relaxation stops, often at its first step in the second functional, once it is predicted to gain under 4 meV more in the first or 8 meV in the second, and that gain is counted. One that runs out of steps may have up to 50 meV left. The size correction (after Kumagai and Oba) uses a static permittivity of 10.4 to 10.7 by axis.", "An electron that might trap itself beside it wasn't sought. Only the nearest neighbours are listed, so longer bonds may be left out.", "The remaining notes are on the crystal's structure and ground state.", "The gap in r²SCAN is typically 20 to 30% too narrow, by our tests."], "caution": "Some of these results are doubtful; see the notes after them.", "values": {"host_band_gap_eV": 1.86, "stable_charges": [0], "transition_levels": [], "formation_energy_with_fermi_level_at_valence_band_top_eV": {"0": 0.02}, "formation_energy_with_fermi_level_in_mid_gap_eV": 0.02, "growth_for_these_energies": {"favours_the_defect": "most", "chemical_potentials_from_elements_at_0_K_eV": {"As": -0.04, "P": -0.26}, "in_equilibrium_with": ["solid MgSiAs₂ from the Materials Project"]}}, "structure": {"cell": {"a": 8.232, "b": 8.232, "c": 6.594, "beta": 127.78}, "sites": [["Mg", "4a", 0, 0.1317, 0], ["Si", "4a", 0.0118, 0.3802, 0.4996], ["As", "4a", 0.1519, 0.1429, 0.7494], ["P", "4a", 0.1127, 0.3969, 0.2502]], "relaxed_in": "r²SCAN", "starting_structure": "a calculated one from the Open Quantum Materials Database"}, "ground_state": {"method": "r²SCAN", "program": "our DFT code", "energy_above_hull_meV_per_atom": 2, "magnetic_order": "none"}, "notes_on_the_results": {"notes": ["Aligned by the mean electrostatic potential, HSE06's valence-band top lies 0.26 eV below r²SCAN's, and its conduction-band bottom 0.07 eV above r²SCAN's, whose gap is 1.53 eV with the supercell's settings. Unless it is said below, a deep level stays put while those edges move, so its depth changes by that edge's shift.", "The defect is neutral at every Fermi level, with no level in the gap.", "At a charge of 0, it has 2 Si at 2.35 Å and 2 Mg at 2.60 Å, where P had 2 Si at 2.26 Å and 2 Mg at 2.55 Å.", "These energies put the crystal 2 meV per atom above its competing phases of other formulas, which is within the functional's error, so it is taken as level with them, which narrows the chemical potentials' range or fixes them.", "With the Fermi level at the valence-band top, the formation energy is 5.38 eV at a charge of −2. By these runs that charge is never stable, and in a larger cell the defect may not keep it."]}, "run_times": {"this_property": ["Our DFT code, r²SCAN single point (8 atoms, 60 k-points): 7 s on 4 vCPUs (AMD EPYC).", "Our DFT code, HSE06 single point with band energies (8 atoms, 60 k-points, bands at 4 k-points): 65 s on 16 vCPUs (AMD EPYC).", "Our DFT code, r²SCAN single point with band energies (8 atoms, 5×5×5 k-mesh, bands at 4 k-points): 13 s on 4 vCPUs (AMD EPYC).", "Our DFT code, r²SCAN DFPT Γ-point phonons, permittivity and Born charges with their ground state (8 atoms, 80 k-points, further k-points of its own for the field's response): 46 s on 16 vCPUs (AMD EPYC).", "pydefect, finite-size charge corrections, 14 runs: 1 to 3 s each on 4 vCPUs (AMD EPYC), summing to 25 s.", "Its runs, timed or not, include those on the perfect crystal, and any on an element, but not those behind its hull of competing phases."]}}